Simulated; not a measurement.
{"formula": "Sc4Rh3Pt", "space_group": "R-3m", "property": "relaxed structure and formation energy", "method": {"name": "r²SCAN", "program": "dft", "known_error": "On alloys and other crystals with few anions or none in our tests, it missed measured formation enthalpies by 0.05 eV per atom and volumes by 1.5% on average. Its competing phases and elements may have used any of our builds. Put on one zero, their energies agreed within 0.13 meV per atom in nine of ten, but about one magnetic run in fifty ended in another state."}, "notes": ["A learned potential took the relaxation's first steps, and DFT finished it. No distortion of lower symmetry was looked for, except any that an order of spins or orbitals brings, so the crystal may be unstable against one.", "The values with spin–orbit coupling rest on a further run, with no atom moved. All the others leave it out.", "The hull is built from a list of measured and predicted phases of these elements, in the same method. Most of those were relaxed by a learned potential and then loosely by DFT, which in a few left the potential's cell as it was.", "In our tests the cohesive energies of 22 transition metals missed by 0.4 eV per atom on average, and a compound carries its elements' errors in proportion.", "The states at the Fermi level are averaged over about 0.1 eV.", "A label such as Sc1 counts that element's sites, in the structure's order.", "The formation energy is relative to hcp Sc (ferromagnetic in r²SCAN, unlike the real metal; the moments lower that metal by about 40 meV per Sc atom), fcc Rh and fcc Pt.", "Our list of phases has no other structure of this formula, so none was compared."], "caution": "Some of these results are doubtful; see the notes after them.", "structure": {"cell": {"a": 4.567, "c": 22.36}, "sites": [["Sc", "6c", 0, 0, 0.1239], ["Sc", "6c", 0, 0, 0.374], ["Rh", "3a", 0, 0, 0], ["Rh", "6c", 0, 0, 0.2503], ["Pt", "3b", 0, 0, 0.5]], "relaxed_in": "r²SCAN", "before_relaxation": {"source": "a calculated one from the Alexandria database", "space_group": "R-3m", "cell": {"a": 4.596, "c": 22.467}, "sites": [["Sc", "6c", 0, 0, 0.124], ["Sc", "6c", 0, 0, 0.3741], ["Rh", "3a", 0, 0, 0], ["Rh", "6c", 0, 0, 0.2504], ["Pt", "3b", 0, 0, 0.5]]}}, "values": {"formation_energy_eV_per_atom": -1.12, "energy_above_hull_meV_per_atom": 16, "cohesive_energy_eV_per_atom": 5.88, "band_gap_eV": 0.0, "states_at_fermi_level_per_eV_per_atom": 0.54, "unenhanced_sommerfeld_coefficient_mJ_per_K2_per_mol_of_atoms": 1.28, "density_g_per_cm3": 8.43, "volume_Å3_per_atom": 16.83, "magnetic_order": "none", "formation_energy_with_spin_orbit_eV_per_atom": -1.113, "band_gap_with_spin_orbit_eV": 0.0, "states_at_fermi_level_with_spin_orbit_per_eV_per_atom": 0.54, "dimensions_of_bonding": 3, "is_polar": false, "nearest_neighbours_Å": {"Sc–Rh": 2.77, "Sc–Pt": 2.8}, "neighbours": {"Sc1": "5 Rh (1 at 2.77, 3 at 2.79 and 1 at 2.83 Å), 3 Pt at 2.80 Å and 6 Sc (3 at 3.23 and 3 at 3.26 Å)", "Sc2": "7 Rh (1 at 2.77, 3 at 2.79 and 3 at 2.80 Å), 1 Pt at 2.82 Å and 6 Sc (3 at 3.20 and 3 at 3.23 Å)", "Rh1": "8 Sc (2 at 2.77 and 6 at 2.79 Å) and 6 Rh at 3.22 Å", "Rh2": "8 Sc at 2.77 to 2.83 Å, 3 Rh at 3.22 Å and 3 Pt at 3.23 Å", "Pt": "8 Sc (6 at 2.80 and 2 at 2.82 Å) and 6 Rh at 3.23 Å"}, "lowest_mixture_of_other_formulas": [{"formula": "ScRh", "space_group": "Pm-3m", "share_of_atoms": 0.75, "formation_energy_eV_per_atom": -1.075, "structure_is_from": "the Materials Project"}, {"formula": "ScPt", "space_group": "Cmcm", "share_of_atoms": 0.25, "formation_energy_eV_per_atom": -1.32, "structure_is_from": "OQMD"}], "energy_above_that_mixture_meV_per_atom": 16}, "notes_on_the_results": {"notes": ["In a separate calculation of its elastic constants at 0 K, a strain lowered the structure's energy, so it came out mechanically unstable. These values are for it undistorted.", "The ScPt in the mixture lies 15 meV per atom below a measured form, which is in space group Pm-3m (COD 1523662).", "The relaxed crystal is itself among the listed phases, one from Alexandria.", "No lower state came from starting with parallel or opposed spins."]}, "run_times": {"relaxation_and_ground_state": ["The learned potential PET-MAD, first guess at the structure, which DFT may not use (8 atoms): 10 s on 4 vCPUs (AMD EPYC).", "r²SCAN single point, 10 runs: from 9 s (8 atoms, 256 k-points, light settings) to 27 s (16 atoms, 128 k-points, spin-polarised, light settings) on 4 vCPUs (AMD EPYC), summing to 2.7 min.", "r²SCAN single point (16 atoms, 128 k-points, spin-polarised, light settings): 21 s on 16 vCPUs (AMD EPYC).", "r²SCAN relaxation (8 atoms, 256 k-points, 5 steps): 19 s on 4 vCPUs (AMD EPYC).", "r²SCAN single point with band energies (8 atoms, 392 k-points, bands at 180 k-points): 8 s on 16 vCPUs (AMD EPYC).", "r²SCAN single point with density of states (8 atoms, 196 k-points, 1,568-point k-mesh for the density of states): 23 s on 4 vCPUs (AMD EPYC).", "r²SCAN+SOC single point with density of states (8 atoms, 196 k-points, 1,568-point k-mesh for the density of states): 20 s on 16 vCPUs (AMD EPYC).", "Together these used 27 vCPU-minutes."]}}